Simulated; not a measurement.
{"material": "amorphous B₀.₉Al₀.₁O₁.₅ on 4H-SiC", "family": "amorphous insulators on GaN and silicon carbide", "design": {"channel": "4H-SiC", "host": "B", "guest": "Al", "share": 0.1, "nitrogen": 0}, "what": "one cell of amorphous B₀.₉Al₀.₁O₁.₅", "formula": "Al5B47O78", "method": "Quenched from the melt with the learned potential PET-MAD, which also gave the vibrations, and relaxed with its cell in r²SCAN (our DFT code). The gap with vibrations is from one snapshot, so its difference from the gap at rest is noisy. A gap is at Γ. It passes over one filled level for every 20 anions, and up to as many empty ones that are spread over fewer than ten atoms. The optical permittivity is from r²SCAN in VASP.", "check_against_measurements": {"summary": "Barriers for holes were compared with 18 photoemission values from three groups, mostly of simple oxides on GaN. A change of insulator within one group's values was 0.63 eV off, against 1.03 eV for predicting no change, but among the metal oxides alone it was hardly better than predicting no change. Barriers for electrons failed the same check (1.6 eV off, no better than no change), and oxynitrides, the interface's own dipole and the other properties are unchecked.", "properties": {"barrier for holes": {"bar": "missed, with an error in a change of 0.63 eV, where 0.5 was allowed and predicting no change gives 1.03", "least_change_taken_as_resolved": "0.65 eV"}}, "failed": {"barrier for electrons": "an error in a change of 1.63 eV, against a bar of 0.50 and 1.60 for predicting no change"}}, "known_limit": "Against 12 measured cases on GaN and SiC, ten of this method's conduction edges were within about 0.8 eV, as often high as low. MgO's was about 3 eV too low, and that of an oxide of Al and Ti 1.5 eV too high. So a change in the barrier for electrons between insulators was no better than predicting none.", "caveats": ["By our own rule, a cell is partly crystallised if its cations' strongest Bragg peak is over half a perfect crystal's. Glassy ones have 0.15 to 0.4 of it, and some lie between.", "The hybrid's gaps of these glasses can miss those of real films by about 2 eV either way. Silica's is 9.9 eV against a measured 8.9 (Afanas'ev and Stesmans, 2000), and MgO's barriers on GaN are 2.3 eV for holes and 0.1 for electrons, against a measured 1.2 and 2.8 (Supardan and colleagues, 2019)."], "quench_ps": 14.1, "partly_crystallised": false, "density_g_cm3": 1.519, "optical_permittivity_zz": 1.925, "gap_ev": {"r2scan": 6.078, "hse06": 7.13, "dielectric_dependent_pbe0": 10.575, "dielectric_dependent_pbe0_with_vibrations": 10.049}, "cations": {"Al": {"anions_around": 4.4, "median_bond_angstrom": 1.766}, "B": {"anions_around": 3.043, "median_bond_angstrom": 1.365}}, "largest_force_left_ev_angstrom": 0.046, "structure_from_learned_potential": {"lattice_angstrom": [[12.519, 0.0, 0.0], [0.0, 12.519, 0.0], [0.0, 0.0, 12.519]], "sites_fractional": [["O", 0.4058, 0.9805, 0.3143], ["B", 0.0019, 0.933, 0.9045], ["B", 0.1427, 0.7747, 0.5883], ["O", 0.2983, 0.1307, 0.5749], ["O", 0.0102, 0.8286, 0.9244], ["O", 0.5778, 0.4342, 0.069], ["O", 0.6302, 0.1324, 0.9127], ["O", 0.5586, 0.0028, 0.0319], ["B", 0.6767, 0.2155, 0.1747], ["O", 0.4562, 0.0375, 0.5458], ["B", 0.9404, 0.013, 0.2488], ["O", 0.4149, 0.4899, 0.7031], ["O", 0.4696, 0.6118, 0.4409], ["B", 0.0303, 0.7102, 0.1611], ["O", 0.9356, 0.6417, 0.4245], ["O", 0.0955, 0.7912, 0.1343], ["O", 0.7904, 0.9558, 0.4866], ["O", 0.3939, 0.5018, 0.0722], ["B", 0.2152, 0.3569, 0.0227], ["O", 0.1307, 0.2111, 0.5451], ["O", 0.9612, 0.6216, 0.8464], ["O", 0.2681, 0.6637, 0.3143], ["B", 0.947, 0.6305, 0.3188], ["O", 0.6317, 0.52, 0.4775], ["O", 0.0433, 0.3272, 0.6607], ["B", 0.9063, 0.546, 0.7938], ["O", 0.5917, 0.1564, 0.1402], ["O", 0.5641, 0.6402, 0.8142], ["B", 0.0236, 0.4066, 0.7336], ["B", 0.6984, 0.6052, 0.4669], ["B", 0.8848, 0.9836, 0.4399], ["B", 0.354, 0.0347, 0.5763], ["O", 0.5045, 0.8451, 0.7286], ["O", 0.9467, 0.0965, 0.18], ["B", 0.8822, 0.2596, 0.9845], ["O", 0.6626, 0.3219, 0.1917], ["B", 0.5782, 0.0388, 0.9308], ["B", 0.461, 0.7666, 0.6732], ["O", 0.9049, 0.9855, 0.9007], ["B", 0.2118, 0.9509, 0.6749], ["O", 0.7842, 0.2216, 0.9548], ["O", 0.573, 0.9907, 0.4035], ["B", 0.5231, 0.5245, 0.4841], ["B", 0.9745, 0.7063, 0.5046], ["B", 0.0996, 0.313, 0.5702], ["O", 0.2049, 0.6795, 0.7869], ["O", 0.714, 0.658, 0.9288], ["B", 0.5505, 0.9989, 0.5104], ["O", 0.4843, 0.7498, 0.5698], ["B", 0.8715, 0.0298, 0.8061], ["O", 0.0906, 0.9951, 0.8847], ["O", 0.235, 0.5424, 0.4556], ["O", 0.0303, 0.6697, 0.2625], ["B", 0.5148, 0.9884, 0.3119], ["O", 0.919, 0.0041, 0.7122], ["B", 0.3444, 0.494, 0.9609], ["B", 0.2677, 0.5601, 0.3526], ["B", 0.4903, 0.4702, 0.0217], ["B", 0.7732, 0.5661, 0.9165], ["B", 0.7954, 0.74, 0.5773], ["O", 0.9512, 0.484, 0.7134], ["B", 0.3907, 0.4512, 0.6074], ["O", 0.2603, 0.3348, 0.1172], ["O", 0.7849, 0.0965, 0.8082], ["O", 0.1414, 0.9725, 0.1161], ["O", 0.9477, 0.3024, 0.9094], ["O", 0.1179, 0.8709, 0.6371], ["O", 0.2611, 0.9613, 0.9659], ["O", 0.4773, 0.3652, 0.2164], ["B", 0.313, 0.7592, 0.3334], ["B", 0.1913, 0.1344, 0.5894], ["O", 0.7224, 0.6651, 0.1749], ["O", 0.7093, 0.6544, 0.3682], ["O", 0.1526, 0.6439, 0.964], ["O", 0.2919, 0.4794, 0.2881], ["Al", 0.3506, 0.4136, 0.1856], ["O", 0.1428, 0.0507, 0.6474], ["O", 0.2852, 0.8423, 0.2665], ["O", 0.8005, 0.5278, 0.8173], ["O", 0.4669, 0.444, 0.5275], ["O", 0.265, 0.4217, 0.9477], ["O", 0.2399, 0.7305, 0.6102], ["O", 0.9792, 0.9827, 0.4917], ["O", 0.9091, 0.2545, 0.0898], ["O", 0.3842, 0.6992, 0.727], ["B", 0.275, 0.7037, 0.7085], ["O", 0.3016, 0.9441, 0.6076], ["B", 0.7529, 0.6376, 0.2727], ["O", 0.3276, 0.9759, 0.1409], ["B", 0.5692, 0.3724, 0.1635], ["B", 0.7205, 0.9196, 0.5594], ["O", 0.3851, 0.7784, 0.4141], ["O", 0.0803, 0.725, 0.5152], ["Al", 0.8337, 0.6079, 0.1096], ["O", 0.7725, 0.1663, 0.1935], ["O", 0.7496, 0.644, 0.5532], ["O", 0.6284, 0.9736, 0.5817], ["O", 0.5434, 0.9805, 0.8458], ["O", 0.1161, 0.3179, 0.9963], ["B", 0.3397, 0.9338, 0.241], ["B", 0.0782, 0.8973, 0.1595], ["Al", 0.0167, 0.979, 0.6226], ["O", 0.8155, 0.522, 0.0064], ["B", 0.2424, 0.9679, 0.0729], ["O", 0.6218, 0.8111, 0.876], ["Al", 0.0235, 0.6946, 0.9431], ["B", 0.1946, 0.9632, 0.8781], ["B", 0.225, 0.6394, 0.8879], ["O", 0.9623, 0.6696, 0.0816], ["O", 0.3278, 0.5948, 0.9024], ["O", 0.5678, 0.9852, 0.217], ["B", 0.8741, 0.1749, 0.1565], ["B", 0.5737, 0.049, 0.1293], ["O", 0.8604, 0.5859, 0.2611], ["O", 0.2388, 0.937, 0.7824], ["B", 0.0506, 0.3409, 0.9134], ["O", 0.1234, 0.3963, 0.5025], ["B", 0.6321, 0.7018, 0.8696], ["O", 0.4611, 0.4709, 0.9152], ["B", 0.2182, 0.4499, 0.5112], ["O", 0.2889, 0.4144, 0.5862], ["Al", 0.4449, 0.5738, 0.8061], ["B", 0.5556, 0.8769, 0.8192], ["O", 0.995, 0.9194, 0.2265], ["O", 0.8774, 0.0162, 0.3361], ["B", 0.7355, 0.1495, 0.8901], ["B", 0.4433, 0.7109, 0.4757], ["O", 0.7325, 0.822, 0.609], ["O", 0.9046, 0.7528, 0.574], ["O", 0.0802, 0.4018, 0.8278]]}, "structure_after_r2scan": {"lattice_angstrom": [[12.19, 0.149, -0.286], [0.149, 13.468, -0.266], [-0.286, -0.266, 12.608]], "sites_fractional": [["O", 0.3957, 0.903, 0.304], ["B", 0.9783, 0.8939, 0.8855], ["B", 0.1503, 0.7912, 0.6047], ["O", 0.272, 0.1405, 0.5768], ["O", 0.9696, 0.7989, 0.9074], ["O", 0.5795, 0.4088, 0.0385], ["O", 0.652, 0.1087, 0.9227], ["O", 0.5837, 0.9794, 0.0205], ["B", 0.6806, 0.1788, 0.1308], ["O", 0.4241, 0.0576, 0.5069], ["B", 0.9552, 0.0477, 0.2462], ["O", 0.4094, 0.5407, 0.7122], ["O", 0.4716, 0.6083, 0.4743], ["B", 0.0005, 0.7394, 0.1639], ["O", 0.939, 0.6702, 0.4308], ["O", 0.0564, 0.8149, 0.1281], ["O", 0.7851, 0.0361, 0.4688], ["O", 0.4035, 0.4949, 0.0763], ["B", 0.2066, 0.3791, 0.0154], ["O", 0.0991, 0.2204, 0.6124], ["O", 0.9531, 0.5887, 0.8743], ["O", 0.265, 0.6117, 0.3261], ["B", 0.9363, 0.6659, 0.3243], ["O", 0.6571, 0.5648, 0.5208], ["O", 0.046, 0.3902, 0.616], ["B", 0.8906, 0.5219, 0.8185], ["O", 0.5925, 0.1206, 0.1448], ["O", 0.5689, 0.6354, 0.8773], ["B", 0.0141, 0.4146, 0.7161], ["B", 0.704, 0.646, 0.4828], ["B", 0.8892, 0.037, 0.4309], ["B", 0.3346, 0.0534, 0.5647], ["O", 0.5624, 0.8112, 0.7408], ["O", 0.9694, 0.1143, 0.1697], ["B", 0.8747, 0.2669, 0.954], ["O", 0.6697, 0.2793, 0.1271], ["B", 0.6213, 0.0124, 0.9287], ["B", 0.4758, 0.7634, 0.6975], ["O", 0.8873, 0.9575, 0.8813], ["B", 0.2126, 0.9664, 0.6748], ["O", 0.7727, 0.2389, 0.9162], ["O", 0.5405, 0.0055, 0.3685], ["B", 0.5482, 0.546, 0.5244], ["B", 0.9806, 0.7383, 0.5053], ["B", 0.1133, 0.3157, 0.579], ["O", 0.2136, 0.7159, 0.8221], ["O", 0.7398, 0.6409, 0.9722], ["B", 0.5237, 0.0261, 0.4744], ["O", 0.464, 0.7481, 0.5925], ["B", 0.8656, 0.0143, 0.7944], ["O", 0.0758, 0.9364, 0.8619], ["O", 0.2534, 0.4948, 0.4594], ["O", 0.0052, 0.7202, 0.2696], ["B", 0.4824, 0.9623, 0.2854], ["O", 0.9069, 0.9883, 0.6994], ["B", 0.3364, 0.5089, 0.9707], ["B", 0.2883, 0.5171, 0.3619], ["B", 0.4883, 0.4587, 0.0112], ["B", 0.7787, 0.5383, 0.9546], ["B", 0.798, 0.8034, 0.5438], ["O", 0.9241, 0.4747, 0.7269], ["B", 0.4179, 0.4734, 0.6318], ["O", 0.2594, 0.3501, 0.1046], ["O", 0.8009, 0.0977, 0.804], ["O", 0.1429, 0.9648, 0.1114], ["O", 0.9337, 0.3254, 0.8933], ["O", 0.1224, 0.8889, 0.6277], ["O", 0.2491, 0.9177, 0.9601], ["O", 0.4909, 0.3348, 0.1794], ["B", 0.2974, 0.7058, 0.344], ["B", 0.17, 0.1419, 0.6147], ["O", 0.6941, 0.6627, 0.184], ["O", 0.6959, 0.6634, 0.3759], ["O", 0.1443, 0.6601, 0.9803], ["O", 0.3393, 0.45, 0.2999], ["Al", 0.3676, 0.4015, 0.1779], ["O", 0.133, 0.0556, 0.6607], ["O", 0.2747, 0.77, 0.2633], ["O", 0.7878, 0.5011, 0.854], ["O", 0.5128, 0.4675, 0.575], ["O", 0.2439, 0.4553, 0.9557], ["O", 0.2462, 0.7538, 0.6467], ["O", 0.9808, 0.0122, 0.4877], ["O", 0.9195, 0.2324, 0.0469], ["O", 0.3972, 0.7274, 0.768], ["B", 0.284, 0.7338, 0.7455], ["O", 0.3012, 0.9687, 0.6073], ["B", 0.7376, 0.6477, 0.2808], ["O", 0.3126, 0.8778, 0.1299], ["B", 0.5777, 0.3386, 0.1198], ["B", 0.7132, 0.9812, 0.517], ["O", 0.3494, 0.7413, 0.4369], ["O", 0.0878, 0.732, 0.5375], ["Al", 0.8097, 0.6222, 0.1119], ["O", 0.7824, 0.1345, 0.1274], ["O", 0.7556, 0.711, 0.5515], ["O", 0.6124, 0.0204, 0.5432], ["O", 0.6217, 0.9491, 0.8414], ["O", 0.11, 0.3361, 0.9809], ["B", 0.3278, 0.8516, 0.2333], ["B", 0.0665, 0.9137, 0.1593], ["Al", 0.0106, 0.9821, 0.6159], ["O", 0.8171, 0.5044, 0.0478], ["B", 0.2334, 0.9188, 0.0661], ["O", 0.6646, 0.7886, 0.9046], ["Al", 0.0042, 0.6846, 0.9528], ["B", 0.1869, 0.9327, 0.8684], ["B", 0.2245, 0.6634, 0.9145], ["O", 0.9399, 0.6824, 0.0882], ["O", 0.3266, 0.6112, 0.929], ["O", 0.5143, 0.9676, 0.1845], ["B", 0.8878, 0.1639, 0.1149], ["B", 0.5669, 0.0251, 0.1179], ["O", 0.8526, 0.6144, 0.2684], ["O", 0.2447, 0.9459, 0.7799], ["B", 0.0424, 0.3493, 0.8942], ["O", 0.1877, 0.3369, 0.5071], ["B", 0.653, 0.6888, 0.9147], ["O", 0.4432, 0.4766, 0.911], ["B", 0.2599, 0.4135, 0.5209], ["O", 0.3343, 0.4096, 0.6044], ["Al", 0.4426, 0.5937, 0.8341], ["B", 0.6134, 0.8489, 0.8322], ["O", 0.9987, 0.9527, 0.2337], ["O", 0.8947, 0.0719, 0.3307], ["B", 0.7422, 0.1471, 0.8796], ["B", 0.4256, 0.6978, 0.5023], ["O", 0.7298, 0.8822, 0.5384], ["O", 0.9121, 0.8108, 0.5469], ["O", 0.0784, 0.3827, 0.8012]]}, "run_times": ["r²SCAN and HSE06 on the channel's crystal in our DFT code (8 atoms): 8 s on 16 vCPUs (Intel Xeon).", "melt, quench and vibrations of the glass with PET-MAD, 6 runs (130 atoms): 1,109 to 1,446 s each on 4 vCPUs (Intel Xeon).", "r²SCAN relaxation of the glass in our DFT code, 6 runs (130 atoms): 233 to 2,054 s each on 16 vCPUs (AMD EPYC, Intel Xeon).", "levels of the glass in our DFT code, once with HSE06 and twice with dielectric-dependent PBE0, 6 runs (130 atoms): 219 to 491 s each on 16 vCPUs (AMD EPYC, Intel Xeon).", "melt and quench of the insulator on the channel with PET-MAD, 10 runs (305 atoms): 777 to 4,238 s each on 16 vCPUs (AMD EPYC, Intel Xeon).", "r²SCAN relaxation of the stack in our DFT code, 10 runs (401 atoms): 244 to 392 s each on 16 vCPUs (AMD EPYC, Intel Xeon)."]}